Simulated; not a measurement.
{"formula": "Bi3SbSe3", "space_group": "P2_1/m", "property": "electronic permittivity and Born charges", "method": {"name": "HSE06 perturbation theory, with the ions held, on the structure from r²SCAN+rVV10", "program": "dft", "known_error": "In our tests of HSE06 on 19 crystals without moments, the electronic permittivity was typically 2% from the measured one, and at worst 35% too low."}, "notes": ["The remaining notes are on the crystal's structure and ground state.", "Without spin–orbit coupling, the gap in r²SCAN+rVV10 of a compound of Pb, Bi or Po can be far wider than the real one, as it is in PbTe and Bi₂Te₃.", "With spin–orbit coupling a gap in r²SCAN+rVV10 is usually too narrow, so it needn't be nearer the real one than the gap without."], "caution": "Some of these results are doubtful; see the notes after them.", "structure": {"cell": {"a": 8.706, "b": 4.248, "c": 12.115, "beta": 91.63}, "sites": [["Bi", "2e", 0.0985, 0.25, 0.1468], ["Bi", "2e", 0.617, 0.25, 0.1476], ["Bi", "2e", 0.641, 0.25, 0.6222], ["Sb", "2e", 0.6247, 0.25, 0.881], ["Se", "2e", 0.1191, 0.25, 0.876], ["Se", "2e", 0.1266, 0.25, 0.3716], ["Se", "2e", 0.6016, 0.25, 0.3794]], "relaxed_in": "r²SCAN+rVV10", "starting_structure": "a calculated one from the Alexandria database"}, "values": {"electronic_permittivity": null, "refractive_index": null, "principal_refractive_indices": null, "birefringence": null, "reflectance_below_the_gap": null, "electronic_polarisability_Å3_per_formula_unit": null, "electronic_permittivity_tensor": null, "born_charges_e": null}, "ground_state": {"method": "r²SCAN+rVV10", "program": "dft", "energy_above_hull_meV_per_atom": 80, "magnetic_order": "none"}, "notes_on_the_results": {"notes": ["Those differ slightly, which adds to the error of any difference between the runs, and can by itself fail a check.", "The numbers that follow are only as calculated, and are too unsure to count as results. The response to a field didn't converge with the k-points of our usual mesh, and no finer one was run.", "Electronic permittivity ε∞, with the ions held: 28.47 along b, and from 20.96 to 31.55 in the plane of a and c, with a mean of 26.99. Well below the gap and above the vibrations, the mean gives a refractive index of 5.195, and the birefringence is 1.039.", "Born charges in e, as means over directions, with their range over an element's sites: Bi +7.18 to +8.85, Sb −7.65, Se −7.09 to −2.30.", "Where the gap without exact exchange is narrow or closed, as it is here, HSE06's electronic permittivity can be far off.", "Spin–orbit coupling closes the gap in r²SCAN+rVV10, so these values, which leave it out, may be far off.", "The structure's stability wasn't tested in HSE06. In r²SCAN+rVV10 a vibration at Γ is imaginary, at 24i cm⁻¹."]}, "run_times": {"this_property": ["HSE06 single point (14 atoms, 24 k-points): 24 s on 16 vCPUs (AMD EPYC).", "HSE06 DFPT permittivity and Born charges with their ground state (14 atoms, 24 k-points): 24 min on 32 vCPUs (Intel Xeon).", "r²SCAN DFPT permittivity and Born charges with their ground state (14 atoms, 24 k-points): 2.6 min on 16 vCPUs (AMD EPYC).", "r²SCAN DFPT permittivity and Born charges with their ground state (14 atoms, 84 k-points, 450-point k-mesh for the density and further k-points of its own for the field's response): 4.3 min on 32 vCPUs (AMD EPYC).", "Together these used 16 vCPU-hours."]}}